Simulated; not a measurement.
{"property": "XPS core-level shifts at a defect", "host": "α-quartz SiO₂", "formula": "SiO2", "space_group": "P3_221", "defect": "B on a site of Si", "symbol": "B_Si(-1)", "charge": -1, "series": ["Core-level shifts of the host's atoms around a guest on a site of Si in α-quartz SiO₂"], "method": "Every value is calculated by DFT, and not measured, in the plane-wave PAW program VASP 6.6.1. The cell has 144 sites, on a lattice from r²SCAN in our DFT code, with one mean-value k-point, a cutoff of 410 eV and the PAW files B_GW, O and Si_GW. The start is the lowest state of this charge in an earlier search of many sites, shapes and spins, in r²SCAN and HSE06. Its relaxation is in the meta-GGA r²SCAN, as a closed shell. That state's bonds, charges and core levels are used to choose at most three atoms, within 5.5 Å of the defect. On that structure, r²SCAN, the screened hybrid HSE06 and the GGA PBEsol give each one's binding energy as the difference of two total energies (ΔSCF), without and with a whole core hole. Its electron leaves the cell, the valence electrons relax, and the atoms and the other core electrons are held. The hole has no spin, and there is no spin–orbit coupling. Such an energy holds a constant of the PAW file, so only its shift is given, from a reference in the same supercell. Our own code aligns each cell with the perfect one by its far atoms' core levels, and takes out the potential of a charged defect's images, as Kumagai and Oba's point charges (Phys. Rev. B 89, 195205) in the crystal's calculated static permittivity. Bader charges are from critic2, with the smooth valence density summed in the whole density's basins, so they can differ from all-electron ones. The warm-ups start from neutral atoms' density, which in a charged cell draws a harmless warning from VASP's mixer (BRMIX).", "definitions": "A positive shift is to a higher binding energy. It's that between two peaks of one sample, with one Fermi level, in the limit of few defects. A defect that moves the Fermi level also moves all the peaks together, which isn't counted. A charged defect's own potential is counted, with no screening by free carriers or by a nearby defect of the other sign. The initial-state part is from the Kohn–Sham core level in the ground state, and the screening part is the rest, which is negative where the electrons screen the hole better than at the reference. The final state is the one that an SCF with a closed shell reached, and there are no satellites, widths or intensities. Few atoms lie beside a dilute defect, so a shift doesn't show that its peak could be seen. A small v is a vacancy.", "lab_check": "This method missed its lab check, whose mark was a mean miss of 25%. On 36 shifts of a host's atom with one or two known bonds changed, r²SCAN's mean miss was 0.63 eV, or 56% of the measured shifts' mean size (59% in HSE06 and 52% in PBEsol). Of the 34 that were measured at 0.3 eV or more, it gave 33 the right sign and 1 almost no shift, but it gave the smaller shift of Si–H in silicon the wrong sign. All are lines of O, C, Si, Ge or As, so no metal's line was checked, and none was measured at a lone defect in a bulk crystal. They are of the same bond at a surface, at an interface or in a film, where its strain, screening and charge differ. Our shift was too large in 13 of the 14 where our defect was charged (mostly O–H), and too small in 15 of the 22 where it was neutral. On 6 shifts between two forms of a guest, mostly in heavily doped or implanted samples, r²SCAN's mean miss was 2.55 eV (89%), with every sign right. Most of that miss is from two shifts in SiO₂ between forms of opposite charge, which it made about 2.5 times too large.", "known_error": "In our tests in r²SCAN, a cell about twice as large moved 35 shifts at 16 charged defects by a mean 0.02 eV (1.5% of their mean size) and at most 0.08, and 12 shifts at 6 neutral ones by a mean 0.04 eV (6%) and at most 0.15, at a deep defect in silicon. A cutoff of 600 eV with harder PAW files for the light elements moved 20 shifts by a mean 0.01 eV (0.7%). Like atoms' core levels in the perfect cells differ by up to 0.04 eV, and mostly by under 0.01, so a shift of under 0.1 eV means little. Searching 61 defects again, with three times the random moves, found a lower state at 7 of their 183 stable charges (4%).", "notes": ["B's own line isn't given, as this defect is the reference for B's other forms in this crystal.", "In our tests on a few gas molecules, the frozen core of this PAW file for Si made Si 2p shifts about 10% larger than all-electron ΔSCF's in PySCF with bonds to F or Cl, and about 20% with bonds to O."], "lines": [{"line": "O 1s", "atom": "O2", "which": "the O whose bonds the defect changes most, or one of several such, which is on or near a site of its own, 1.5 Å from the nearest part of the defect", "neighbours_in_r²SCAN": "1 B at 1.47 Å and 1 Si at 1.58 Å", "Bader_charge_in_r²SCAN_e": -1.6, "against": "the line of O in the perfect crystal", "shift_eV": {"r²SCAN": -2.14, "HSE06": -2.15, "PBEsol": -2.05}, "agreement_between_methods": "The three methods agree on the sign. They span 0.10 eV, or 5% of their mean size.", "parts_in_r²SCAN_eV": {"initial_state": -2.03, "screening": -0.11}, "alignment_and_images_included_in_r²SCAN_eV": -0.79, "reference_sites_in_r²SCAN": [{"neighbours": "2 Si at 1.61 to 1.62 Å", "Bader_charge_e": -1.62}]}, {"line": "Si 2p", "atom": "Si9", "which": "of the Si at and around the defect, the one with the largest initial-state shift, which is on or near a site of its own, 2.9 Å from the nearest part of the defect", "neighbours_in_r²SCAN": "4 O at 1.58 to 1.64 Å", "Bader_charge_in_r²SCAN_e": 3.23, "against": "the line of Si in the perfect crystal", "shift_eV": {"r²SCAN": -1.22, "HSE06": -1.22, "PBEsol": -1.19}, "agreement_between_methods": "The three methods agree on the sign. They span 0.03 eV, or 2% of their mean size.", "parts_in_r²SCAN_eV": {"initial_state": -1.19, "screening": -0.03}, "alignment_and_images_included_in_r²SCAN_eV": -0.77, "reference_sites_in_r²SCAN": [{"neighbours": "4 O at 1.61 to 1.62 Å", "Bader_charge_e": 3.23}]}], "structure_in_r²SCAN": {"shape": "One B lies on a 4-fold site of Si, with 4 O at 1.47 to 1.48 Å.", "largest_force_eV_per_Å": 0.01, "triplet_above_the_closed_shell_at_this_structure_and_k_point_eV": 6.41, "nearest_and_most_shifted_atoms": {"columns": "atom, x, y and z (Å from the defect's middle), Bader charge (e), and initial-state shift (eV; O 1s and Si 2p) from its own site in the perfect crystal, or for one of the defect's own atoms from its reference", "rows": ["B1 0.000 0.000 0.000 +2.43 –", "O2 -0.862 1.064 0.532 -1.60 -2.03", "O3 -0.851 -1.069 -0.539 -1.60 -2.03", "O4 0.856 0.525 -1.084 -1.60 -2.03", "O5 0.852 -0.519 1.091 -1.60 -2.02", "Si6 1.360 -1.880 1.721 +3.23 -1.16", "Si7 1.365 1.881 -1.721 +3.23 -1.16", "Si8 -0.996 2.119 1.705 +3.22 -1.18", "Si9 -0.988 -2.126 -1.710 +3.23 -1.19", "O10 1.474 -3.070 0.612 -1.62 -0.92", "O11 1.481 3.083 -0.624 -1.62 -0.92", "O12 0.406 2.464 2.454 -1.62 -0.96", "O13 0.408 -2.476 -2.465 -1.62 -0.97", "O14 -2.081 -1.731 2.478 -1.62 -0.80", "O15 -2.088 1.749 -2.488 -1.61 -0.80", "O16 0.403 2.445 -2.919 -1.62 -0.92"]}, "primitive_cell_Å": ["4.9192 0.0000 0.0000", "-2.4596 4.2602 0.0000", "0.0000 0.0000 5.4160"], "supercell_matrix": [[-2, 1, 0], [-2, -3, 0], [2, 1, 2]], "nearest_image_Å": 13}, "run_times": ["r²SCAN relaxation in VASP, with core levels, a triplet's single point and Bader charges (144 atoms): 1,064 s on 16 vCPUs (AMD EPYC).", "r²SCAN relaxation of the perfect cell in VASP, with core levels and Bader charges (144 atoms): 271 s on 16 vCPUs (Intel Xeon).", "r²SCAN single point in VASP, and its Bader charges in critic2, 2 runs (144 atoms): 191 to 202 s each on 16 vCPUs (AMD EPYC).", "r²SCAN single points without a core hole and with each, in VASP, from a semilocal warm-up, 3 runs (144 atoms): 248 to 481 s each on 16 vCPUs (AMD EPYC, Intel Xeon).", "HSE06 single point without a core hole, in VASP, from a semilocal warm-up, 2 runs (144 atoms): 608 to 777 s each on 16 vCPUs (AMD EPYC).", "HSE06 single point with a core hole, in VASP, from a semilocal warm-up, 4 runs (144 atoms): 578 to 1,044 s each on 16 vCPUs (AMD EPYC).", "PBEsol single points without a core hole and with each, in VASP, from a semilocal warm-up, 3 runs (144 atoms): 152 to 180 s each on 16 vCPUs (AMD EPYC).", "PBEsol single point without a core hole, in VASP, from a semilocal warm-up (144 atoms): 74 s on 16 vCPUs (Intel Xeon)."]}